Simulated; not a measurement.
{"formula": "C5H15B10IO2", "space_group": "P-1", "property": "orbital make-up of the electronic states", "method": {"name": "r²SCAN+rVV10, with Löwdin's projections of the states", "program": "our DFT code", "known_error": "In our tests on 61 crystals, our DFT code and VASP agreed within 0.05 eV on a centre and 1 point on a share nine times in ten, but another choice of orbitals often changes a share by 10 to 60% of itself, and typically moves a centre by 0.1 eV, or by 0.3 for an early metal's d and 0.7 for a metal's p."}, "notes": ["Our DFT code projects the states on free atoms' orbitals, made orthogonal by Löwdin's method, and our own script averages over energy, so counts and shares are approximate.", "A shell's centre is the mean energy of the middle 80% of its filled states, over all its element's atoms, and its marks are the means around their 10% and 90% points. Its count includes its share of the bonds, so a formally empty shell has one too.", "What a shell has below the lowest energy that is counted, as in the 2s bands of N, O and F, is left out, so its count can be short.", "Energies are from the valence-band top, and states are counted down to −12 eV. A shell may have gaps between its marks, so its centre is a mean and needn't be a level. Weight in a distant band can pull a mark far out, and the centre too.", "The shares of the highest filled and the lowest empty state are means over any states that are degenerate with them. Those within 0.3 eV can differ, since a flatter band nearby can outweigh that state.", "The rest of the states lies in shells that aren't named, such as most elements' outer s, or in no orbital, as between the atoms.", "These states are calculated without spin–orbit coupling, which would split I 5p.", "The remaining notes are on the crystal's structure and ground state.", "In a crystal of molecules, the gap in r²SCAN+rVV10 was typically 35 to 45% narrower than by G₀W₀ in our tests.", "With spin–orbit coupling a gap in r²SCAN+rVV10 is usually too narrow, so it needn't be nearer the real one than the gap without."], "structure": {"cell": {"a": 6.444, "b": 10.5, "c": 10.883, "alpha": 66.07, "beta": 88.82, "gamma": 80.28}, "sites": [["C", "2i", 0.0584, 0.0539, 0.3259], ["C", "2i", 0.1563, 0.8555, 0.7129], ["C", "2i", 0.2582, 0.4708, 0.7982], ["C", "2i", 0.2947, 0.6125, 0.791], ["C", "2i", 0.4326, 0.3374, 0.8941], ["H", "2i", 0.0787, 0.8066, 0.0136], ["H", "2i", 0.0469, 0.9457, 0.3422], ["H", "2i", 0.0928, 0.72, 0.3196], ["H", "2i", 0.1339, 0.4872, 0.2061], ["H", "2i", 0.1228, 0.0524, 0.4184], ["H", "2i", 0.1307, 0.5442, 0.5612], ["H", "2i", 0.1672, 0.4035, 0.0372], ["H", "2i", 0.1677, 0.0925, 0.2469], ["H", "2i", 0.2203, 0.8453, 0.809], ["H", "2i", 0.2332, 0.0311, 0.8632], ["H", "2i", 0.2706, 0.8935, 0.637], ["H", "2i", 0.345, 0.8566, 0.1487], ["H", "2i", 0.3956, 0.1143, 0.0852], ["H", "2i", 0.422, 0.5472, 0.3316], ["H", "2i", 0.448, 0.6341, 0.0584], ["B", "2i", 0.0153, 0.4255, 0.8049], ["B", "2i", 0.0476, 0.2946, 0.7394], ["B", "2i", 0.0559, 0.244, 0.917], ["B", "2i", 0.1729, 0.4448, 0.6649], ["B", "2i", 0.1859, 0.3607, 0.9522], ["B", "2i", 0.2383, 0.1495, 0.8455], ["B", "2i", 0.3114, 0.274, 0.6903], ["B", "2i", 0.3255, 0.1915, 0.9757], ["B", "2i", 0.4435, 0.3909, 0.7238], ["B", "2i", 0.4826, 0.2092, 0.8362], ["O", "2i", 0.1365, 0.7138, 0.7254], ["O", "2i", 0.4502, 0.6244, 0.8428], ["I", "2i", 0.3962, 0.2189, 0.5209]], "relaxed_in": "r²SCAN+rVV10", "starting_structure": "a measured one from the Crystallography Open Database"}, "values": {"filled_shells": {"C 2p": {"electrons_per_atom": 2.6, "centre_eV": -5.35, "lower_mark_eV": -9.3, "upper_mark_eV": -2.6}, "H 1s": {"electrons_per_atom": 0.8, "centre_eV": -3.96, "lower_mark_eV": -8.2, "upper_mark_eV": -1.9}, "B 2p": {"electrons_per_atom": 2.1, "centre_eV": -3.79, "lower_mark_eV": -8.1, "upper_mark_eV": -1.9}, "O 2p": {"electrons_per_atom": 4.4, "centre_eV": -3.99, "lower_mark_eV": -8.1, "upper_mark_eV": -1.2}, "I 5p": {"electrons_per_atom": 5.1, "centre_eV": -0.61, "lower_mark_eV": -3.0, "upper_mark_eV": 0.0}}, "shares_within_0.3_eV_of_the_valence_band_top_percent": {"I 5p": 89, "B 2p": 6, "C 2p": 2, "the rest": 2}, "shares_within_0.3_eV_of_the_conduction_band_bottom_percent": {"C 2p": 39, "B 2p": 31, "O 2p": 23, "H 1s": 2, "I 5p": 1, "the rest": 5}, "shares_of_the_highest_filled_state_percent": {"I 5p": 90, "B 2p": 6, "C 2p": 1, "O 2p": 1, "the rest": 2}, "shares_of_the_lowest_empty_state_percent": {"C 2p": 39, "B 2p": 32, "O 2p": 22, "H 1s": 1, "the rest": 6}}, "ground_state": {"method": "r²SCAN+rVV10", "program": "our DFT code", "energy_above_hull_meV_per_atom": 225, "magnetic_order": "none"}, "notes_on_the_results": {"notes": ["The remaining notes are on the crystal's structure and ground state.", "Its volume ends 5% smaller than in the measured structure from which it began. The calculation leaves out thermal and zero-point expansion."]}, "run_times": {"this_property": ["Our DFT code, r²SCAN+rVV10 single point with density of states (66 atoms, 36 k-points, 324-point k-mesh for the density of states): 2.5 min on 16 vCPUs (AMD EPYC)."]}}